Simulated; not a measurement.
{"formula": "Zr5Co4Ni", "space_group": "P4/mmm", "property": "magnetocrystalline anisotropy and orbital moments", "method": {"name": "r²SCAN with spin–orbit coupling, in the projected form, by second variation, summed by tetrahedra", "program": "dft", "known_error": "On 20 ferromagnetic metals in our tests, given their measured structures and orders, it had the measured easy direction for 16 and the anisotropy constant within a factor of two for 10, but another order can reverse its sign. r²SCAN has no unique form for spins that can tilt. On 60 random magnets with small cells, in the DFT code but with smearing, older PAW data and coarser k-meshes, the spin–orbit part in its multicollinear form, which we trust less, differed from the projected form's by a median of 21%, and had the other sign for 6. In the projected form, second variation came within 10% of self-consistent runs for 56 of the 58 of those that had both."}, "notes": ["The anisotropy is for 0 K, and includes the dipolar energy. We haven't tested the orbital moments against measurements.", "The remaining notes are on the crystal's structure and ground state.", "r²SCAN puts the magnetic metals Cr, Fe and Co too low in energy beside many of their compounds, so one that has been made can seem unstable, most of all where that element is among its competing phases.", "r²SCAN can give a metal moments that are too large, or that the real one lacks, and can choose the wrong order."], "values": {"anisotropy_constant_MJ_per_m3": -0.13, "anisotropy_energy_meV_per_magnetic_atom": -0.032, "easy_plane_at_right_angles_to": "c", "direction_is_clear_of_the_k_point_error": true, "orbital_moments_μB": {"spins along c": {"Zr1": -0.011, "Zr2": -0.011, "Zr3": -0.007, "Co1": 0.053, "Co2": 0.054}, "spins along a": {"Zr1": -0.011, "Zr2": -0.011, "Zr3": -0.005, "Co1": 0.053, "Co2": 0.055}}}, "structure": {"cell": {"a": 3.208, "c": 16.02}, "sites": [["Zr", "1a", 0, 0, 0], ["Zr", "2g", 0, 0, 0.1999], ["Zr", "2g", 0, 0, 0.4003], ["Co", "2h", 0.5, 0.5, 0.0998], ["Co", "2h", 0.5, 0.5, 0.3006], ["Ni", "1d", 0.5, 0.5, 0.5]], "relaxed_in": "r²SCAN", "starting_structure": "a calculated one from the Materials Project"}, "ground_state": {"method": "r²SCAN", "program": "dft", "energy_above_hull_meV_per_atom": 32, "magnetic_order": "antiferromagnetic"}, "notes_on_the_results": {"notes": ["In the calculated order, spins are parallel out to 5.56 Å, and opposed in all of the Co2–Co2 pairs at 6.39 Å and in none of the Co1–Co2 pairs at 6.42 Å. An element's sites are numbered as they come in the structure. The real crystal's pattern can be another.", "Spin–orbit coupling is added to the collinear state by second variation. In r²SCAN the spin moments within atomic spheres are Zr1 ±0.22, Zr2 ±0.21, Zr3 ±0.13, Co1 ±1.50, Co2 ±1.55 μB.", "The spins lie in the plane at right angles to c. Along c they cost 0.0323 meV per magnetic atom more, so K = −0.126 MJ/m³, to within about 0.026 from the k-points and how they are summed.", "In meV per magnetic atom, the energy along a less that along c is made of −0.0127 from spin–orbit coupling in second variation with smearing, −0.0082 from removing the smearing and −0.0115 from the dipolar fields between the atoms (without a sample's shape). Half the change in each element's spin–orbit energy is Zr −0.0088, Co −0.0066, Ni +0.0029. That splits what two elements cause together equally between them, and would add up to the first part if second order were exact. The shares leave out what removing the smearing adds, so they are at best a rough guide to which element causes the anisotropy.", "Orbital moments are means over a site's atoms, projected on orthogonalised (Löwdin) atomic orbitals, in second variation, and positive where parallel to the atom's spin.", "The dipolar part is summed over the spin density of the run without spin–orbit coupling. It leaves out each atom's field on itself, taking an atom to be all the points that lie nearest to it.", "In its projected form, r²SCAN sees the spin density only along the direction that is being tested, so a tilt of the spins away from that direction has no exchange field.", "The finest k-mesh has 1,296 points. The directions' energies are summed on it by tetrahedra, which have no smearing but converge more slowly with the k-mesh. The density, the spin and orbital moments and the elements' shares have a Gaussian smearing of 0.1 eV. The PAW data and the cutoff, of 561 eV, are the defaults of the DFT code."]}, "run_times": {"this_property": ["r²SCAN single point (20 atoms, 162 k-points, spin-polarised): 42 s on 8 vCPUs (Intel Xeon).", "NumPy and SciPy, dipolar sum over the spin density: 10 s on 8 vCPUs (Intel Xeon).", "r²SCAN single point with force-theorem magnetic anisotropy, continued from the converged state, 2 runs (20 atoms, 162 k-points, spin-polarised): 2.0 min and 5.8 min (1,296-point k-mesh for the non-self-consistent bands) on 8 vCPUs (Intel Xeon).", "Together these used 70 vCPU-minutes."]}}